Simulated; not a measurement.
{"formula": "BaSrCaMgSi2O8", "space_group": "P3m1", "property": "Pockels effect", "method": {"name": "r²SCAN perturbation theory for χ⁽²⁾, the Raman tensors, the Born charges and the vibrations at Γ, in a clamped cell at 0 K and at low optical frequency", "program": "The DFT code, with our own scripts for combining those by Veithen, Gonze and Ghosez's formula", "known_error": "In our tests of χ⁽²⁾, from which the electrons' part follows, on 17 crystals with gaps over 1.5 eV in r²SCAN, a main entry was typically 15% from the one measured with infrared light and at worst 3 times it, in NaNO₂, and small entries were far rougher."}, "notes": ["The electrons' response keeps r²SCAN's own gap, which is about 5.7 eV on its k-mesh, though a mesh can miss the band edges. The electrons' part of r doesn't rest on the vibrations, and is given for its own best directions.", "The remaining notes are on the crystal's structure and ground state.", "The gap in r²SCAN is typically 20 to 30% too narrow, by our tests."], "values": {"largest_r_pm_per_V": null, "largest_n3r_pm_per_V": null, "largest_n3r_over_the_permittivity_along_the_field_pm_per_V": null, "largest_electrons_part_pm_per_V": 0.09, "refractive_indices_for_light_polarised": {"across c": 1.763, "along c": 1.806}}, "structure": {"cell": {"a": 5.463, "c": 6.908}, "sites": [["Ba", "1a", 0, 0, 0], ["Sr", "1b", "1/3", "2/3", 0.3441], ["Ca", "1c", "2/3", "1/3", 0.6645], ["Mg", "1a", 0, 0, 0.5009], ["Si", "1b", "1/3", "2/3", 0.7739], ["Si", "1c", "2/3", "1/3", 0.2262], ["O", "1b", "1/3", "2/3", 0.0046], ["O", "1c", "2/3", "1/3", 0.9923], ["O", "3d", 0.1747, 0.8253, 0.6783], ["O", "3d", 0.8247, 0.1753, 0.3231]], "relaxed_in": "r²SCAN", "starting_structure": "a calculated one from the Materials Project"}, "ground_state": {"method": "r²SCAN", "program": "dft", "energy_above_hull_meV_per_atom": 14, "magnetic_order": "none"}, "notes_on_the_results": {"notes": ["No r is given. A vibration at Γ is imaginary, at 136i cm⁻¹, so in r²SCAN the crystal would distort, unless zero-point motion or heat holds it. The ions' response is given only at a minimum. That vibration's kinetic energy is 100% O. Moving the atoms along the vibration at 136i cm⁻¹ would lower the space group to P3."]}, "run_times": {"this_property": ["r²SCAN DFPT Raman tensors and χ⁽²⁾ with their ground state (14 atoms, 3×3×3 k-mesh, 100-point k-mesh for the density and further k-points of its own for the field's response): 44 s on 16 vCPUs (Intel Xeon).", "r²SCAN DFPT Γ-point phonons, permittivity and Born charges with their ground state (14 atoms, 72 k-points, further k-points of its own for the field's response): 17 s on 16 vCPUs (AMD EPYC).", "Together these used 16 vCPU-minutes."]}}